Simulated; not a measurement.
{"material": "amorphous SiO₂/largely crystalline HfO₂ with an oxide layer of 75% Sr and 25% Eu", "family": "dipole layers between amorphous silica and largely crystalline hafnia", "design": {"dopant": "Eu", "codopant": "Sr", "share": 75}, "added_cations_1e14_per_cm2": {"Eu": 1.81, "Sr": 5.44}, "method": "Learned potentials made this structure. NEP89 quenched the two films, and PET-MAD relaxed them, and then, with every mass set to 25 u, melted the middle of the stack at 5000 K, held it at 3200 K for 4.5 ps, cooled it to 1400 K in 9 ps and then to 100 K, and relaxed it. r²SCAN in VASP at 420 eV (PAW, Γ point, dipole correction) then relaxed it for up to 12 steps, towards 0.12 eV/Å. Atoms tagged 0 stayed where the potentials put them, and those tagged 2 moved as one body. A threshold shift is the vacuum step of a blank, which is the same stack with a layer of HfO₂, less this stack's. The learned potential is poor for open 4f shells, so it melted Y in place of Eu, and only the DFT relaxation tells the two apart. There Eu is trivalent, with its 4f electrons held in the core, so their levels are left out of the gap. Our DFT code has no PAW file of Eu, Gd or Yb with 4f in the core, so VASP calculated these cells. The undoped ones are our DFT code's.", "check_against_measurements": "This method missed its check: for six elements, differences between mean shifts were 0.32 V off, where 0.25 was allowed and predicting no change gives 0.44. That supports a large change's direction, and not its size. The other quantities are unchecked. No measured shift was compared for Eu. Measured with Sr alone, in other stacks: the most negative of five caps of unknown dose (Kirsch et al., Applied Physics Letters, 2008), whose shifts were 0.25 to 0.6 V in size (Sivasubramani et al., VLSI Symposium 2007).", "limits": "There is no silicon channel, gate metal or fixed charge, and the layer was put at the interface by hand. The potentials have no explicit long-range electrostatics. PET-MAD's energies favour large dipoles more than r²SCAN's do, so it probably exaggerates differences between layers. The slab's free faces can set its gap. The melt's height is fixed by an assumed volume for each oxide, which the added thickness mostly repeats.", "note": "This is one small glass. Its step scatters from glass to glass by 0.6 to 1.2 V, depending on the layer, so only the mean of many is a prediction. A state's shares are of its weight inside VASP's PAW spheres, and another division would give other shares.", "zero_of_the_shifts": "The blank only adds HfO₂ to HfO₂, which should shift nothing, yet its vacuum step lies 0.26 ± 0.05 V from that of the stack with no layer, for an unknown cause. So the zero of these shifts is unsure by about that much, and those from the blank were mostly more negative than the measured ones.", "threshold_shift_of_all_cells_V": {"mean": -1.008, "standard_error": 0.083, "cells": 128, "mean_from_the_stack_with_no_layer": -0.743}, "r2SCAN": {"vacuum_step_hafnia_less_silica_eV": 0.543, "slab_gap_eV": 3.41, "highest_filled_state_shares": {"O": 0.95, "Si": 0.0, "Hf": 0.05, "Sr": 0.0, "Eu": 0.0}, "lowest_empty_state_shares": {"O": 0.46, "Si": 0.52, "Hf": 0.0, "Sr": 0.01, "Eu": 0.01}, "threshold_shift_V": -1.809, "largest_force_left_eV_per_angstrom": 0.083, "dopants": {"Eu": {"effective_coordination_number": 4.71, "oxygen_bond_angstrom": 2.244, "share_of_its_oxygens_on_Si": 0.73, "share_of_its_oxygens_on_Hf": 0.27}, "Sr": {"effective_coordination_number": 5.6, "oxygen_bond_angstrom": 2.533, "share_of_its_oxygens_on_Si": 0.75, "share_of_its_oxygens_on_Hf": 0.36}}, "Si_O_Si_bridges": 40, "oxygens_on_one_Si": 16, "O_O_bonds": 0}, "structure_from_the_learned_potentials": {"cell_angstrom": [10.5, 10.5, 29.0], "elements": "O O Si O O O O O O Si Si O Si Si Si O O O Si O O O Si O O O Si Si O O Si O O O Si O Si O O Si O O O O O Si O Si O Si Si O O Si Si Si O O O O O Si O O O O Si Si O O O O Hf O O Hf Hf O O Hf O O O Hf O O O O O O O O O Hf O O O Hf Hf O O Hf O Hf O O Hf O Hf O Hf O O O Hf O Hf Hf O O O O O Hf Hf O Hf Hf Hf Hf O O O O O O Hf O O O O Hf O O Sr Eu Sr O O O O O Sr O O Sr Eu Sr O O Sr", "tags": "01111011100000101111101111100001011011100010001001100011011011101101010121122121111122211211222211222111122221212111122222112112111111221122222211111111111111111", "positions_angstrom": [[4.499, 5.243, 7.998], [1.968, 2.168, 9.57], [7.44, 10.064, 15.733], [6.92, 9.691, 14.124], [8.187, 7.604, 12.904], [5.368, 9.921, 7.828], [4.379, 8.42, 14.54], [0.163, 5.896, 14.41], [8.144, 5.193, 13.847], [0.792, 3.009, 8.648], [7.914, 2.068, 6.374], [8.447, 5.785, 8.507], [2.76, 0.124, 5.634], [0.438, 2.083, 5.863], [7.622, 6.488, 9.776], [2.792, 8.955, 5.22], [10.058, 4.416, 12.228], [7.866, 5.656, 11.186], [3.471, 8.028, 15.89], [7.947, 8.034, 9.93], [0.758, 0.333, 13.756], [0.823, 3.657, 5.479], [5.315, 9.543, 13.781], [6.25, 1.144, 9.843], [5.897, 2.132, 12.229], [8.175, 0.975, 15.605], [2.527, 0.741, 10.315], [3.788, 9.513, 8.021], [1.086, 4.467, 7.929], [6.609, 2.054, 5.369], [2.963, 7.455, 6.051], [3.689, 5.278, 10.525], [4.731, 3.863, 5.744], [8.043, 2.773, 11.103], [4.937, 5.126, 9.56], [4.02, 1.155, 5.215], [7.434, 6.189, 12.699], [1.665, 7.748, 13.284], [4.604, 0.509, 13.875], [8.201, 5.135, 7.05], [9.337, 1.757, 5.621], [6.716, 5.608, 6.481], [2.569, 5.248, 13.435], [8.079, 3.522, 7.078], [2.84, 0.066, 7.253], [6.01, 0.874, 8.243], [5.986, 6.367, 9.653], [5.057, 2.26, 5.901], [9.622, 5.495, 6.28], [9.594, 3.182, 11.235], [6.473, 2.518, 10.746], [3.342, 8.028, 7.528], [1.396, 0.926, 5.173], [5.08, 5.308, 6.468], [0.256, 0.465, 12.261], [9.713, 4.673, 13.854], [7.493, 1.018, 7.564], [1.321, 0.001, 11.071], [5.896, 6.153, 13.096], [1.676, 6.366, 6.068], [5.376, 9.146, 12.211], [4.402, 1.698, 12.814], [10.156, 3.409, 9.723], [4.261, 6.503, 5.67], [3.37, 10.052, 9.549], [2.679, 6.59, 15.489], [0.707, 5.04, 6.417], [1.715, 6.414, 14.116], [0.707, 1.94, 7.445], [3.501, 1.416, 11.462], [5.08, 1.998, 7.514], [5.761, 3.726, 9.963], [9.004, 4.751, 22.288], [7.361, 10.368, 18.313], [8.987, 7.541, 19.891], [3.752, 2.164, 23.393], [7.252, 2.165, 23.395], [5.567, 4.17, 16.209], [5.501, 6.114, 23.768], [1.823, 9.18, 18.316], [5.544, 10.293, 20.138], [3.729, 10.123, 18.321], [9.101, 10.251, 20.141], [8.977, 9.004, 18.412], [0.248, 8.888, 22.012], [9.005, 3.309, 23.817], [3.752, 8.887, 22.009], [3.666, 5.06, 18.082], [0.04, 2.047, 11.863], [3.756, 6.165, 21.81], [7.312, 2.673, 18.115], [2.207, 7.546, 19.496], [7.246, 8.886, 22.01], [8.997, 10.0, 22.295], [7.25, 6.167, 21.81], [8.998, 0.865, 23.767], [2.0, 5.046, 20.146], [0.293, 6.463, 19.628], [5.5, 10.004, 22.298], [7.257, 3.637, 22.001], [2.001, 3.307, 23.811], [0.209, 1.176, 19.7], [5.516, 2.306, 19.884], [5.503, 3.741, 18.308], [8.974, 5.056, 20.193], [0.253, 6.168, 21.808], [5.505, 4.753, 22.286], [5.501, 0.868, 23.774], [0.249, 7.41, 23.398], [8.984, 2.348, 20.066], [3.751, 7.411, 23.398], [0.189, 7.886, 18.101], [8.996, 8.555, 23.822], [7.246, 7.842, 18.112], [8.991, 3.805, 18.63], [5.529, 4.993, 20.055], [7.214, 6.474, 19.67], [0.251, 2.164, 23.392], [2.0, 6.112, 23.764], [3.755, 3.636, 21.999], [2.001, 0.865, 23.765], [0.248, 0.916, 21.808], [5.353, 7.548, 19.691], [7.249, 1.245, 19.729], [7.247, 7.411, 23.399], [9.624, 3.358, 14.706], [1.956, 3.715, 18.321], [2.0, 9.999, 22.293], [5.596, 9.178, 18.318], [3.766, 6.273, 19.684], [2.292, 9.023, 16.312], [1.986, 2.267, 19.798], [3.832, 2.536, 18.096], [1.872, 10.266, 20.125], [3.758, 0.916, 21.81], [2.0, 8.554, 23.82], [3.778, 1.167, 19.659], [1.937, 3.431, 16.33], [7.248, 0.917, 21.811], [0.253, 3.637, 21.997], [5.498, 8.558, 23.827], [2.004, 4.751, 22.286], [9.001, 6.114, 23.766], [5.503, 3.311, 23.813], [7.136, 2.884, 14.826], [7.545, 9.23, 11.629], [10.074, 8.67, 14.173], [5.966, 9.81, 16.363], [0.201, 5.059, 18.227], [4.509, 7.666, 17.074], [0.202, 10.431, 18.029], [7.378, 5.201, 18.096], [0.252, 1.57, 15.836], [3.794, 2.943, 13.574], [8.578, 8.953, 16.168], [6.658, 6.61, 16.078], [3.546, 4.297, 15.361], [2.274, 3.753, 11.702], [0.072, 2.57, 18.123], [9.382, 10.166, 12.08], [3.922, 7.176, 12.083]]}, "structure_after_r2SCAN": {"cell_angstrom": [10.5, 10.5, 29.0], "elements": "O O Si O O O O O O Si Si O Si Si Si O O O Si O O O Si O O O Si Si O O Si O O O Si O Si O O Si O O O O O Si O Si O Si Si O O Si Si Si O O O O O Si O O O O Si Si O O O O Hf O O Hf Hf O O Hf O O O Hf O O O O O O O O O Hf O O O Hf Hf O O Hf O Hf O O Hf O Hf O Hf O O O Hf O Hf Hf O O O O O Hf Hf O Hf Hf Hf Hf O O O O O O Hf O O O O Hf O O Sr Eu Sr O O O O O Sr O O Sr Eu Sr O O Sr", "tags": "01111011100000101111101111100001011011100010001001100011011011101101010121122121111122211211222211222111122221212111122222112112111111221122222211111111111111111", "positions_angstrom": [[4.499, 5.243, 7.998], [1.996, 2.21, 9.52], [7.388, 10.111, 15.496], [6.863, 9.734, 13.899], [8.2, 7.721, 12.747], [5.368, 9.921, 7.828], [4.278, 8.498, 14.341], [0.123, 6.024, 14.247], [8.093, 5.33, 13.772], [0.792, 3.009, 8.648], [7.914, 2.068, 6.374], [8.447, 5.785, 8.507], [2.76, 0.124, 5.634], [0.438, 2.083, 5.863], [7.616, 6.544, 9.726], [2.792, 8.955, 5.22], [10.003, 4.481, 12.161], [7.848, 5.716, 11.128], [3.345, 8.183, 15.684], [7.938, 8.091, 9.808], [0.824, 0.364, 13.634], [0.823, 3.657, 5.479], [5.234, 9.635, 13.638], [6.253, 1.16, 9.834], [5.854, 2.226, 12.187], [8.206, 0.97, 15.34], [2.538, 0.777, 10.265], [3.788, 9.513, 8.021], [1.086, 4.467, 7.929], [6.609, 2.054, 5.369], [2.963, 7.455, 6.051], [3.718, 5.273, 10.502], [4.731, 3.863, 5.744], [8.04, 2.772, 11.077], [4.966, 5.142, 9.546], [4.02, 1.155, 5.215], [7.417, 6.322, 12.61], [1.592, 7.857, 13.02], [4.557, 0.608, 13.822], [8.201, 5.135, 7.05], [9.337, 1.757, 5.621], [6.716, 5.608, 6.481], [2.54, 5.4, 13.243], [8.079, 3.522, 7.078], [2.84, 0.066, 7.253], [6.01, 0.874, 8.243], [5.982, 6.411, 9.597], [5.057, 2.26, 5.901], [9.622, 5.495, 6.28], [9.577, 3.218, 11.207], [6.473, 2.555, 10.723], [3.342, 8.028, 7.528], [1.396, 0.926, 5.173], [5.08, 5.308, 6.468], [0.269, 0.524, 12.167], [9.653, 4.795, 13.774], [7.493, 1.018, 7.564], [1.288, 0.058, 10.95], [5.876, 6.353, 12.993], [1.676, 6.366, 6.068], [5.252, 9.299, 12.048], [4.359, 1.786, 12.759], [10.129, 3.401, 9.683], [4.261, 6.503, 5.67], [3.377, 10.061, 9.531], [2.55, 6.762, 15.293], [0.707, 5.04, 6.417], [1.651, 6.551, 13.894], [0.707, 1.94, 7.445], [3.5, 1.46, 11.393], [5.08, 1.998, 7.514], [5.819, 3.754, 9.883], [8.917, 4.948, 21.963], [7.272, 10.529, 17.982], [8.905, 7.714, 19.605], [3.666, 2.361, 23.068], [7.166, 2.362, 23.07], [5.548, 4.37, 16.015], [5.415, 6.31, 23.443], [1.733, 9.356, 18.063], [5.468, 10.486, 19.823], [3.637, 10.308, 18.034], [8.996, 10.447, 19.826], [8.884, 9.155, 18.151], [0.162, 9.084, 21.687], [8.918, 3.506, 23.492], [3.665, 9.084, 21.684], [3.578, 5.222, 17.778], [0.07, 2.125, 11.836], [3.67, 6.362, 21.484], [7.243, 2.835, 17.762], [2.12, 7.719, 19.203], [7.16, 9.082, 21.685], [8.91, 10.196, 21.97], [7.164, 6.364, 21.484], [8.911, 1.062, 23.442], [1.915, 5.233, 19.829], [0.206, 6.637, 19.331], [5.413, 10.2, 21.973], [7.17, 3.833, 21.676], [1.915, 3.503, 23.486], [0.117, 1.355, 19.407], [5.46, 2.481, 19.575], [5.431, 3.924, 18.062], [8.894, 5.244, 19.887], [0.166, 6.364, 21.483], [5.418, 4.95, 21.961], [5.414, 1.065, 23.449], [0.162, 7.607, 23.073], [8.88, 2.528, 19.754], [3.664, 7.608, 23.073], [0.103, 8.065, 17.833], [8.91, 8.752, 23.497], [7.132, 8.021, 17.886], [8.91, 3.984, 18.344], [5.435, 5.188, 19.752], [7.132, 6.648, 19.394], [0.164, 2.36, 23.066], [1.913, 6.308, 23.439], [3.668, 3.832, 21.674], [1.914, 1.061, 23.44], [0.162, 1.113, 21.483], [5.251, 7.73, 19.43], [7.178, 1.408, 19.405], [7.16, 7.608, 23.074], [9.579, 3.5, 14.659], [1.85, 3.892, 18.074], [1.913, 10.195, 21.968], [5.493, 9.335, 18.07], [3.679, 6.463, 19.371], [2.172, 9.205, 16.055], [1.914, 2.431, 19.497], [3.769, 2.722, 17.802], [1.779, 10.449, 19.822], [3.672, 1.113, 21.485], [1.914, 8.751, 23.495], [3.708, 1.357, 19.351], [1.814, 3.575, 16.107], [7.161, 1.114, 21.486], [0.166, 3.833, 21.672], [5.411, 8.754, 23.502], [1.918, 4.947, 21.961], [8.914, 6.31, 23.441], [5.416, 3.508, 23.488], [7.159, 2.982, 14.917], [7.482, 9.395, 11.482], [10.058, 8.772, 14.067], [5.882, 9.879, 16.075], [0.106, 5.236, 17.938], [4.359, 7.834, 16.894], [0.117, 10.596, 17.751], [7.31, 5.375, 17.833], [0.282, 1.657, 15.65], [3.702, 3.035, 13.461], [8.469, 8.958, 15.95], [6.599, 6.791, 15.821], [3.493, 4.486, 15.232], [2.225, 3.803, 11.636], [-0.006, 2.75, 17.874], [9.371, 10.278, 11.991], [3.876, 7.288, 11.92]]}, "run_times": ["melt and quench of 2 cells with the learned potential PET-MAD, 64 runs (161 atoms): 1,931 to 5,747 s each on 4 vCPUs (AMD EPYC, Intel Xeon).", "r²SCAN relaxation in VASP, 128 runs (161 atoms): 1,063 to 5,224 s each on 16 vCPUs (AMD EPYC, Intel Xeon).", "HSE06 single point in VASP, 4 runs (161 atoms): 1,303 to 2,457 s each on 16 vCPUs (AMD EPYC, Intel Xeon)."]}